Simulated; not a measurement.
{"formula": "Ba2CuZn6Al", "space_group": "R-3m", "property": "electric field gradients and quadrupole couplings", "method": {"name": "r²SCAN", "program": "dft", "known_error": "In our tests on 74 crystals, 83 quadrupole couplings of various elements lay typically 10% from the measured ones, and within 25% four times in five, though small ones can be far off."}, "notes": ["The gradients are for atoms at rest. Vzz is the tensor's principal value of largest size. A coupling is the size of eQVzz/h, for the isotope's tabulated quadrupole moment Q (Stone, IAEA, INDC(NDS)-0833, 2021)."], "caution": "Some of these results are doubtful; see the notes after them.", "values": {"sites": {"Ba": {"Vzz_1e21_V_per_m2": -7.51, "asymmetry": 0.0, "isotope": "137Ba", "quadrupole_coupling_size_MHz": 42.9, "highest_NQR_line_MHz": 21.4}, "Cu": {"Vzz_1e21_V_per_m2": 0.96, "asymmetry": 0.0, "Vzz_axis": "along c", "isotope": "63Cu", "quadrupole_coupling_size_MHz": 5.13, "highest_NQR_line_MHz": 2.56}, "Zn": {"Vzz_1e21_V_per_m2": -5.24, "asymmetry": 0.1, "isotope": "67Zn", "quadrupole_coupling_size_MHz": 15.5, "highest_NQR_line_MHz": 4.63}, "Al": {"Vzz_1e21_V_per_m2": 0.85, "asymmetry": 0.0, "isotope": "27Al", "quadrupole_coupling_size_MHz": 3.02, "highest_NQR_line_MHz": 0.906}}}, "structure": {"cell": {"a": 6.513, "c": 17.724}, "sites": [["Ba", "6c", 0, 0, 0.2041], ["Cu", "3a", 0, 0, 0], ["Zn", "18h", 0.134, 0.866, 0.6228], ["Al", "3b", 0, 0, 0.5]], "relaxed_in": "r²SCAN", "starting_structure": "a calculated one from the Alexandria database"}, "ground_state": {"method": "r²SCAN", "program": "dft", "energy_above_hull_meV_per_atom": 45, "magnetic_order": "none"}, "notes_on_the_results": {"notes": ["By Löwdin's projections, Cu's d orbitals hold 9.79 electrons, and dxy + dx²−y² − (dxz + dyz)/2 − dz² is −0.03, with z along the axis of Vzz. These counts move charge from anions to cations, so they compare only between sites with like neighbours, and to about 0.03 electron. A positive imbalance makes Vzz more positive, but uneven p orbitals, which aren't counted, often outweigh it.", "At Ba, Zn and Al, a coarser mesh of k-points may change the gradient by up to a quarter, or by 0.04 × 10²¹ V/m² where it is small."]}, "run_times": {"this_property": ["r²SCAN single point with electric field gradients, 2 runs (10 atoms): 11 s (1,024 k-points) and 17 s (2,000 k-points) on 16 vCPUs (AMD EPYC).", "r²SCAN single point (10 atoms, 432 k-points): 23 s on 4 vCPUs (AMD EPYC).", "Together these used 9.0 vCPU-minutes."]}}